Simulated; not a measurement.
{"formula": "InBr3", "space_group": "R-3", "property": "point defect", "of": {"defect": "interstitial H"}, "method": {"name": "HSE06 supercell at one k-point, with the atoms held where r²SCAN+rVV10 left them after a search in PBEsol, and corrected for its size", "program": "VASP 6.6.1, with our DFT code for the band gap and the permittivities, and pydefect 0.10.1 for the correction"}, "notes": ["Charges from +1 to −1 were calculated, in a supercell of 48 atoms whose images lie 12.0 Å apart. There, at one mean-value k-point, away from Γ, VASP relaxed eleven defect structures with PBEsol, and then, with r²SCAN+rVV10, the best at each charge that the defect held. A relaxation stops, often at its first step in the second functional, once it is predicted to gain under 4 meV more in the first or 8 meV in the second, and that gain is counted. One that runs out of steps may have up to 50 meV left. The size correction (after Kumagai and Oba) uses a static permittivity of 4.3 to 8.5 by axis.", "Only the nearest neighbours are listed, so longer bonds may be left out.", "The remaining notes are on the crystal's structure and ground state.", "The gap of a halide in r²SCAN+rVV10 is typically 25 to 35% too narrow, by our tests."], "caution": "Some of these results are doubtful; see the notes after them.", "values": {"host_band_gap_eV": 3.81, "stable_charges": null, "transition_levels": [{"charges": "+1/-1", "above_valence_band_eV": null, "below_conduction_band_eV": null}]}, "structure": {"cell": {"a": 6.721, "c": 18.9}, "sites": [["In", "6c", 0, 0, 0.1662], ["Br", "18f", 0.0011, 0.3467, 0.418]], "relaxed_in": "r²SCAN+rVV10", "starting_structure": "a calculated one from the Open Quantum Materials Database"}, "ground_state": {"method": "r²SCAN+rVV10", "program": "our DFT code", "energy_above_hull_meV_per_atom": 0, "magnetic_order": "none"}, "notes_on_the_results": {"notes": ["VASP then ran HSE06 on three of the defect's structures and on the perfect cell, with the atoms held. Those are the states that were stable in r²SCAN or might become so, and the hybrid hasn't tested any other charge. The valence-band top is the perfect cell's highest level, moved by r²SCAN's step from its k-point to the true top, and the gap of 3.8 eV is HSE06's by our DFT code.", "As the Fermi level rises through the gap, the defect's charge seems to go from +1 to −1. (+1/−1) isn't settled: at a charge of 0, the study in r²SCAN, with self-interaction taken out, traps its electron, and the hybrid binds it less than that study does, and by under 0.6 eV if at all, on a structure from that study. Whatever that state's energy, the charges +1 and −1 cross 3.00 eV above the valence-band top and 0.81 eV below the conduction-band bottom, so the donor level is at least that deep. The charge of −1 may not be stable at all, since the state at a charge of 0 may lie lower.", "Counting from the valence-band top, the study from r²SCAN+rVV10's energies, in the same gap, has (+1/0) at 2.71 eV; (0/−1) unsettled at 3.15 eV. That study's energy at a charge of 0 isn't plain r²SCAN's, whose self-interaction tends to spread a carrier. The trapped electron's energy is taken from its orbital, as calculated in the same structure without that carrier. Not all of that study's levels are settled.", "At a charge of +1, it has 1 Br at 1.49 Å. At a charge of −1, it has 1 In at 1.68 Å, and one Br atom has moved 0.9 Å away from it.", "With self-interaction taken out, the study in r²SCAN traps an electron 1.09 eV from the conduction-band bottom, at a charge of 0. Methods can differ by half an eV or more on such a carrier, even on one structure.", "These further numbers aren't settled. A state at a charge of 0 isn't counted, since a carrier is bound less than in r²SCAN with its self-interaction taken out. If it is counted, then by HSE06's own states, at +1, 0 and −1, the metastable (+1/0) lies 0.53 eV below the conduction-band bottom.", "HSE06 often makes so wide a gap too narrow, by a few tenths of an eV or, in the widest, by over 2 eV, so levels may lie further from one edge or both than is given, and one just inside the true gap may be missed."], "on_the_method": {"known_error": "This sort of defect wasn't checked systematically, but donors' levels deeper than 0.1 eV were 0.3 eV from measured ones on average, and anion vacancies' 0.5 eV."}}, "run_times": {"this_property": ["Our DFT code, r²SCAN single point, 2 runs (8 atoms): 6 s (50 k-points) and 9 s (196 k-points) on 4 vCPUs (Intel Xeon).", "Our DFT code, r²SCAN single point with band energies, 4 runs (8 atoms): from 6 s (50 k-points, bands at 18 k-points) to 8 s (50 k-points, bands at 41 k-points) on 4 vCPUs (Intel Xeon), summing to 27 s.", "Our DFT code, HSE06 single point with band energies (8 atoms, 25 k-points, bands at 5 k-points): 52 s on 16 vCPUs (Intel Xeon).", "Our DFT code, r²SCAN DFPT Γ-point phonons, permittivity and Born charges with their ground state (8 atoms, 50 k-points, further k-points of its own for the field's response): 34 s on 16 vCPUs (Intel Xeon).", "pydefect, finite-size charge corrections, 21 runs: 1 to 5 s each on 4 vCPUs, summing to 49 s.", "Its runs, timed or not, include those on the perfect crystal, and the semilocal search for the defect's structures."]}}